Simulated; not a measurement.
{"formula": "HgF", "space_group": "I4/mmm", "property": "relaxed structure and ground state", "method": {"name": "vdW-DF-cx", "program": "VASP 6.6.1", "in_general": "The crystal is relaxed with density functional theory in VASP, a plane-wave PAW code, using vdW-DF-cx, a nonlocal van der Waals functional, with spin. DFT starts from a learned potential's guess (PET-MAD or PET-OMat) where that lies near the starting structure, and from the starting structure too where the guess goes far. A few collinear magnetic orders are tried wherever a moment survives, and the relaxation keeps the starting symmetry unless such an order lowers it. All this is at 0 K, for perfectly ordered crystals, without zero-point energy, spin–orbit coupling or a Hubbard U. VASP gives the energies, forces and stresses, and our own optimiser moves the atoms and the cell, with the stress corrected for the finite cutoff."}, "values": {"volume_Å3_per_atom": 18.57, "density_g_per_cm3": 9.82, "formation_energy_eV_per_atom": -1.195, "band_gap_eV": 1.66, "least_direct_gap_eV": 2.56, "magnetic_order": "none"}, "structure": {"cell": {"a": 3.685, "c": 10.939}, "sites": [["Hg", "4e", 0, 0, 0.1159], ["F", "4e", 0, 0, 0.3125]], "relaxed_in": "vdW-DF-cx", "starting_structure": "a measured one from the Crystallography Open Database", "before_relaxation": {"space_group": "I4/mmm", "cell": {"a": 3.66, "c": 10.9}, "sites": [["Hg", "4e", 0, 0, 0.111], ["F", "4e", 0, 0, 0.323]]}}, "measured": ["Measured at an unlisted temperature: a = 3.660 Å and c = 10.900 Å (Wyckoff, Crystal Structures, volume 1, 1963; COD 9008977). The relaxed volume is 1.7% larger. In the measured cell, the relaxed fractional coordinates put every atom within 0.12 Å of its measured place."], "notes_on_the_results": {"notes": ["Relaxed HgF: space group I4/mmm, 4 atoms in the primitive cell, 18.57 Å³ per atom, 9.82 g/cm³", "Neighbours: Hg has 5 F (1 at 2.15 and 4 at 2.72 Å) and 1 Hg at 2.54 Å. F has 5 Hg (1 at 2.15 and 4 at 2.72 Å).", "The strongest bonds, judged by their lengths, form separate Hg₂F₂ groups, and the shortest contact between those is Hg–F at 2.72 Å.", "Formation energy: −1.195 eV per atom, from β-Hg (space group I4/mmm; vdW-DF-cx puts this form 13 meV per atom lower than α-Hg) and F₂ molecules.", "Magnetism: no moments survive from a start with parallel spins.", "Band gap (vdW-DF-cx): 1.66 eV, indirect, from a point near k = (0.4, 0.4, 1) to the zone-boundary point k = (0, 0, 1). The least direct gap is 2.56 eV, at the zone-boundary point k = (0, 0, 1). Here k is in the reciprocal axes of the conventional cell."]}, "run_times": {"this_calculation": ["VASP, vdW-DF-cx single point (4 atoms, 75 k-points, spin-polarised, light settings): 29 s on 16 vCPUs (Intel Xeon).", "The learned potential PET-OMat, finite-difference Hessian to precondition DFT's relaxation, 2 runs (4 atoms): 10 to 11 s each on 4 vCPUs (Intel Xeon).", "VASP, vdW-DF-cx relaxation, 2 runs (4 atoms): 44 s (75 k-points, 4 steps) and 73 s (256 k-points, 3 steps) on 16 vCPUs.", "VASP, vdW-DF-cx single point with band energies (4 atoms, 147 k-points, bands at 100 k-points): 32 s on 16 vCPUs (Intel Xeon).", "Together these used 49 vCPU-minutes."]}}